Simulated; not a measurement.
{"formula": "CuPaS3", "space_group": "Cmcm", "property": "relaxed structure and formation energy", "method": {"name": "r²SCAN", "program": "dft", "known_error": "On compounds of Pa to Cm in our tests, with or without rVV10, it missed over 50 measured formation enthalpies by 0.07 to 0.08 eV per atom and 147 volumes by 2.2% on average. Its competing phases and elements may have used any of our builds. Put on one zero, their energies agreed within 0.13 meV per atom in nine of ten, but about one magnetic run in fifty ended in another state."}, "notes": ["A learned potential took the relaxation's first steps, and DFT finished it. No distortion of lower symmetry was looked for, except any that an order of spins or orbitals brings, so the crystal may be unstable against one.", "The values with spin–orbit coupling rest on a further run, with no atom moved. All the others leave it out. With Pa to Cm we haven't tested the coupling's effect on the formation energy against measurement, and it can differ much between functionals and between programs.", "The hull is built from a list of measured and predicted phases of these elements, in the same method. Most of those were relaxed by a learned potential and then loosely by DFT, which in a few left the potential's cell as it was.", "In our tests the cohesive energies of 22 transition metals missed by 0.4 eV per atom on average, and a compound carries its elements' errors in proportion.", "In our tests the cohesive energies of Th to Cm missed by up to 1 eV per atom.", "A label such as S1 counts that element's sites, in the structure's order.", "The formation energy is relative to fcc Cu, tetragonal Pa and orthorhombic S₈.", "Few compounds of Pa have been made, so a missing competing phase is likelier than usual.", "Protactinium has no stable isotope, so this crystal is radioactive.", "Its two gaps alone don't show whether spin–orbit coupling has inverted the bands.", "r²SCAN puts Cu's and Ag's filled d levels too high, so such a compound's gap is typically 0.6 to 1.1 eV too narrow, and can close.", "With spin–orbit coupling a gap in r²SCAN is usually too narrow, unless the bands are inverted, so it needn't be nearer the real one than the gap without."], "caution": "Some of these results are doubtful; see the notes after them.", "values": {"formation_energy_eV_per_atom": -1.36, "energy_above_hull_meV_per_atom": 0, "cohesive_energy_eV_per_atom": 5.19, "band_gap_eV": 0.23, "gap_is_direct": false, "least_direct_gap_eV": 0.41, "density_g_per_cm3": 6.46, "volume_Å3_per_atom": 20.1, "magnetic_order": "none", "formation_energy_with_spin_orbit_eV_per_atom": -1.369, "band_gap_with_spin_orbit_eV": 0.12, "least_direct_gap_with_spin_orbit_eV": 0.31, "dimensions_of_bonding": 3, "is_polar": false, "nearest_neighbours_Å": {"Cu–S": 2.28, "Pa–S": 2.7}, "neighbours": {"Cu": "4 S (2 at 2.28 and 2 at 2.31 Å) and 1 Pa at 3.21 Å [CuS₄, with angles of 84, 112 and 115°]", "Pa": "8 S (2 at 2.70, 4 at 2.76 and 2 at 2.91 Å) and 1 Cu at 3.21 Å", "S1": "2 Cu at 2.28 Å (112° apart) and 2 Pa at 2.70 Å", "S2": "1 Cu at 2.31 Å and 3 Pa (2 at 2.76 and 1 at 2.91 Å)"}, "shortest_distances_of_other_pairs_Å": {"Cu–Cu": 3.77, "Pa–Pa": 3.77}, "lowest_mixture_of_other_formulas": [{"formula": "Pa2S5", "space_group": "C2/c", "share_of_atoms": 0.467, "formation_energy_eV_per_atom": -1.766, "structure_is_from": "Alexandria"}, {"formula": "Cu3S2", "space_group": "P-42_1m", "share_of_atoms": 0.278, "formation_energy_eV_per_atom": -0.267, "structure_is_by_analogy": true}, {"formula": "Cu3Pa6S14", "space_group": "P3", "share_of_atoms": 0.256, "formation_energy_eV_per_atom": -1.607, "structure_is_from": "Alexandria"}], "energy_above_that_mixture_meV_per_atom": -51}, "structure": {"cell": {"a": 3.77, "b": 12.471, "c": 8.553}, "sites": [["Cu", "4c", 0, 0.0199, 0.25], ["Pa", "4c", 0, 0.7624, 0.25], ["S", "4c", 0, 0.4176, 0.25], ["S", "8f", 0, 0.1575, 0.07]], "relaxed_in": "r²SCAN", "before_relaxation": {"source": "a guess, made by putting other elements into another crystal's structure, and relaxing or resizing it with learned potentials", "space_group": "Cmcm", "cell": {"a": 3.78, "b": 12.539, "c": 8.535}, "sites": [["Cu", "4c", 0, 0.0209, 0.25], ["Pa", "4c", 0, 0.7656, 0.25], ["S", "4c", 0, 0.4191, 0.25], ["S", "8f", 0, 0.1594, 0.0709]]}}, "notes_on_the_results": {"notes": ["With a gap as narrow as this crystal's, r²SCAN can put the wrong valley lowest, as it does in Ge.", "Through its 4 S, Cu shares edges with 3 Pa, and corners with 2 Cu (Cu–S–Cu 112°) and 4 Pa. Through its 8 S, Pa shares faces with 2 Pa, edges with 3 Cu and 4 Pa, and corners with 4 Cu.", "Learned potentials relaxed some other structures of this formula and put them higher, and DFT didn't calculate them, so one may still be lower. The nearest is in space group P2_1/c, and is estimated to lie about 20 meV per atom higher.", "The relaxed crystal is itself among the listed phases, one built by analogy with a form of CuUS₃.", "No moments survive from a start with parallel spins.", "The band gap is indirect, from Γ to a point near k = (0.4, 1, 0.5). The least direct gap lies at Γ. Here k is in the reciprocal axes of the conventional cell."]}, "run_times": {"relaxation_and_ground_state": ["The learned potential PET-MAD, first guess at the structure, which DFT may not use (10 atoms): 15 s on 4 vCPUs (Intel Xeon).", "r²SCAN single point, 6 runs (10 atoms): from 8 s (81 k-points) to 37 s (320 k-points) on 4 vCPUs, summing to 88 s.", "r²SCAN relaxation (10 atoms, 96 k-points, 6 steps): 19 s on 4 vCPUs (Intel Xeon).", "r²SCAN single point with band energies (10 atoms, 120 k-points, bands at 141 k-points): 8 s on 16 vCPUs (AMD EPYC).", "r²SCAN single point with band energies (10 atoms, 120 k-points, bands at 21 k-points): 19 s on 4 vCPUs (Intel Xeon).", "r²SCAN+SOC single point with band energies, 2 runs (10 atoms, 81 k-points): 12 s (bands at 13 k-points) and 12 s (with a search for the band edges over many further k-points) on 16 vCPUs.", "Together these used 18 vCPU-minutes."]}}